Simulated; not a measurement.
{"subject": "Diffusion of B as an interstitial along the coincidence interface of Si-terminated NiSi2(111) with Ti-terminated TiN(111)", "series": ["Interstitials diffusing along the coincidence interface of Si-terminated NiSi2(111) with Ti-terminated TiN(111), in which the moving element changes", "Diffusion of B as an interstitial along interfaces of NiSi2 (fluorite), in which the liner or cap changes"], "method": "Plane-wave PAW r²SCAN, at a cutoff of 510 eV, with no spin–orbit coupling, zero-point energy, tunnelling or entropy. The periodic cell has 189 sites and one defect, 10.1 Å from its images. Its size is fixed, as are the atoms at its second interface, 16.0 Å away through the NiSi2 and 9.5 Å on the other side. The perfect crystal's cell has 96 sites, and meshes that are about as dense. A learned potential proposed the defect's forms and the hops between them, some of several atoms at once, from 4.5 Å into the NiSi2, where heights are negative, to 1.0 Å beyond the interface. The guest wasn't tried on the sites of the TiN or inside that, where it may lie lower. An optimiser of ours then relaxed on r²SCAN's forces the forms that might be lowest, and the forms and saddles of the lowest routes, aiming at 0.03 eV/Å, on 4 k-points and with a Gaussian smearing of 0.25 eV. Those runs had no spin. Hops in which atoms pass from site to site in a ring round the cell, or that take an antisite about half its width from the rest of the defect, were left out. Each relaxed hop was traced from end to end, in steps that move no atom by more than about 1 Å, so a short one may have no points but its ends and its top. No frequencies were calculated. Each energy is a single point on 27 k-points, with a search for lower electronic states, extrapolated from a smearing of 0.15 eV. There the program solves a few k-points and interpolates to the rest, and the search's trials take a coarser mesh. The other methods are such single points on r²SCAN's deciding structures, on 27 k-points, scaled to their own volume of NiSi2: PBEsol (480 eV, lengths × 1.0007) and RPBE (480 eV, lengths × 1.0174). Lengths, charges and moments are r²SCAN's. A route is a chain of hops that carries B on without end, at least partly along the named direction, and its migration barrier is its highest point over that defect's lowest form. Each migration barrier counts from the lowest state in its own cell, so where the interface binds the mover it can have a higher one than the crystal and still carry more.", "known_errors": "In random cases without a gap, a second search, twice as hard and on another potential, changed the easiest direction's value by 0.03 eV on average (2% of the mean value), and by over 0.1 eV in 4 of 32, and the other direction's by 0.02 eV on average (1% of the mean value), and by over 0.1 eV in 3 of 32. In tests, mostly of metals' grain boundaries, a new search in a cell of about twice the area changed the easiest direction's value by 0.15 eV on average (8% of the mean value), and by over 0.1 eV in 7 of 12, and the other direction's by 0.13 eV on average (6% of the mean value), and by over 0.1 eV in 3 of 11. One ordered boundary or interface at 0 K isn't a real one, which is more disordered and has many routes. ", "lab_check": "This sort missed its lab check, of activation energies along wires' interfaces. Differences between liners or caps were off by 0.39 eV, or 128% of their measured size. Real liners and caps are often amorphous, and ours are crystals.", "clean_interface": {"method": "r²SCAN", "surface_cells_of_wire_and_partner": [7, 12], "angle_between_their_shortest_lattice_vectors_deg": 10.9, "wire_strain_percent": 0, "partner_principal_strains_percent": [-2.8, -2.8], "wire_thickness_A": 16.0, "partner_thickness_A": 9.5, "wire_atoms_in_a_full_layer": 21, "wire_atoms_added_at_the_interface": 0, "wires_outer_layers": [{"atoms": 21, "spacing_from_the_partners_first_layer_A": 2.79}], "pairs_across_the_interface": {"Ni-N": {"shortest_A": 3.99}, "Ni-Ti": {"shortest_A": 2.99, "within_3.41_A": {"pairs_per_nm2": 13.7, "mean_A": 3.09}}, "Si-N": {"shortest_A": 3.36}, "Si-Ti": {"shortest_A": 2.43, "within_3.25_A": {"pairs_per_nm2": 27.3, "mean_A": 2.75}}}, "a_layer_of_the_wire": "It has 3 planes, over which its values are means. The outermost plane is 2.09 Å from the partner's first layer.", "work_of_separation_J_m2": 3.46, "work_of_adhesion_against_a_perfect_face_J_m2": 3.46, "work_of_parting_one_layer_within_the_wire_J_m2": 2.17, "found_by": "learned potentials' searches over translations and the number of the wire's formula units, with the lowest forms relaxed in r²SCAN. The orientation and termination were chosen, and the interface was kept sharp."}, "doubts": ["Some of these results are doubtful; see the notes after them."], "in_the_perfect_crystal": [{"defect": "B as an interstitial", "searched": {"PET-MAD": {"starts": 31, "forms": 5, "paths": 148}, "r²SCAN": {"forms": 5, "paths": 5, "further_tops_looked_at": 21}}, "forms": [{"form": "A", "B": {"neighbours_A": {"Ni": [1.9], "Si": [2.05, 2.05, 2.05, 2.06]}, "next_atom_beyond_those_A": 3.09, "Voronoi_volume_A3": 10.6, "Bader_charge_e": -1.68}, "atoms_between_sites": ["B", "Ni"], "host_atoms_well_off_their_sites": 1, "over_the_lowest_form_eV": {"r²SCAN": 0.0}}, {"form": "B", "B": {"neighbours_A": {"Ni": [1.82], "Si": [1.84, 2.18, 2.19, 2.2]}, "next_atom_beyond_those_A": 2.93, "Voronoi_volume_A3": 11.6, "Bader_charge_e": -1.25}, "atoms_between_sites": ["B", "Si"], "host_atoms_well_off_their_sites": 1, "over_the_lowest_form_eV": {"r²SCAN": 0.08}}, {"form": "C", "B": {"neighbours_A": {"Ni": [1.89], "Si": [1.92, 1.92, 2.09, 2.09]}, "next_atom_beyond_those_A": 2.98, "Voronoi_volume_A3": 10.3, "Bader_charge_e": -1.97}, "over_the_lowest_form_eV": {"r²SCAN": 0.1}}, {"form": "D", "B": {"neighbours_A": {"Si": [1.93, 1.93, 2.42, 2.43, 2.46, 2.46], "Ni": [2.17, 2.17]}, "next_atom_beyond_those_A": 2.98, "Voronoi_volume_A3": 9.7, "Bader_charge_e": -1.61}, "over_the_lowest_form_eV": {"r²SCAN": 0.16}}], "main_hops": [{"hop": 1, "between_forms": ["C", "C"], "atoms_that_move_A": [["B", 0.53]], "B_at_the_top": {"neighbours_A": {"Ni": [1.89], "Si": [1.92, 1.98, 1.98, 2.13]}, "next_atom_beyond_those_A": 3.05, "Voronoi_volume_A3": 10.2, "Bader_charge_e": -2.03}, "top_over_its_two_ends_eV": {"r²SCAN": [0.02, 0.02]}, "top_over_the_lowest_form_eV": {"r²SCAN": 0.12}}, {"hop": 2, "between_forms": ["B", "C"], "atoms_that_move_A": [["B", 2.32], ["Si", 0.9]], "B_at_the_top": {"neighbours_A": {"Si": [1.92, 1.93]}, "next_atom_beyond_those_A": 2.17, "Voronoi_volume_A3": 9.7, "Bader_charge_e": -1.63}, "top_over_its_two_ends_eV": {"r²SCAN": [0.07, 0.05]}, "top_over_the_lowest_form_eV": {"r²SCAN": 0.15}}], "lowest_route_in_any_direction": {"hops_in_a_repeat": 3, "repeat_A": 3.8, "highest_hop": 2, "migration_barrier_eV": {"r²SCAN": 0.15, "PBEsol": 0.15, "RPBE": 0.18}}}], "at_the_interface": [{"defect": "B as an interstitial", "searched": {"PET-MAD": {"starts": 107, "forms": 28, "paths": 134}, "r²SCAN": {"forms": 6, "paths": 4, "further_tops_looked_at": 6}}, "forms": [{"form": "A", "B": {"height_A": -0.63, "neighbours_A": {"Si": [2.06, 2.19], "Ni": [2.15, 2.23], "Ti": [2.33, 2.41, 2.44]}, "next_atom_beyond_those_A": 2.74, "Voronoi_volume_A3": 10.8, "Bader_charge_e": -1.28}, "atoms_between_sites": ["B", "Si"], "host_atoms_well_off_their_sites": 1, "over_the_lowest_form_eV": {"r²SCAN": 0.0}}, {"form": "B", "B": {"height_A": -0.71, "neighbours_A": {"Si": [2.01, 2.11, 2.43], "Ni": [2.16, 2.25], "Ti": [2.32, 2.32]}, "next_atom_beyond_those_A": 2.74, "Voronoi_volume_A3": 10.4, "Bader_charge_e": -1.37}, "atoms_between_sites": ["B", "Si"], "host_atoms_well_off_their_sites": 1, "over_the_lowest_form_eV": {"r²SCAN": 0.04}}, {"form": "C", "B": {"height_A": -0.68, "neighbours_A": {"Ni": [2.01, 2.53], "Si": [2.11, 2.23, 2.33], "Ti": [2.22, 2.49, 2.67]}, "next_atom_beyond_those_A": 2.97, "Voronoi_volume_A3": 11.0, "Bader_charge_e": -1.21}, "over_the_lowest_form_eV": {"r²SCAN": 0.11}}, {"form": "D", "B": {"height_A": -0.56, "neighbours_A": {"Ni": [1.99, 2.21], "Si": [2.05, 2.18], "Ti": [2.2, 2.3]}, "next_atom_beyond_those_A": 2.72, "Voronoi_volume_A3": 10.2, "Bader_charge_e": -1.27}, "over_the_lowest_form_eV": {"r²SCAN": 0.24}}, {"form": "E", "B": {"height_A": -0.62, "neighbours_A": {"Si": [2.03, 2.08], "Ni": [2.14, 2.2], "Ti": [2.17]}, "next_atom_beyond_those_A": 2.53, "Voronoi_volume_A3": 10.7, "Bader_charge_e": -1.51}, "antisites": ["B on Si"], "atoms_between_sites": ["Si"], "host_atoms_well_off_their_sites": 1, "over_the_lowest_form_eV": {"r²SCAN": 0.34}}, {"form": "F", "B": {"height_A": -0.38, "neighbours_A": {"Ni": [1.94], "Si": [2.15, 2.15, 2.15], "Ti": [2.23, 2.23, 2.23]}, "next_atom_beyond_those_A": 3.14, "Voronoi_volume_A3": 9.4, "Bader_charge_e": -1.66}, "over_the_lowest_form_eV": {"r²SCAN": 0.47}}], "main_hops": [{"hop": 1, "between_forms": ["C", "D"], "atoms_that_move_A": [["B", 1.14]], "B_at_the_top": {"height_A": -0.48, "neighbours_A": {"Ni": [1.94], "Ti": [2.21, 2.32, 2.38], "Si": [2.22, 2.23, 2.51]}, "next_atom_beyond_those_A": 2.8, "Voronoi_volume_A3": 10.4, "Bader_charge_e": -1.04}, "top_over_its_two_ends_eV": {"r²SCAN": [0.31, 0.18]}, "top_over_the_lowest_form_eV": {"r²SCAN": 0.42}}, {"hop": 2, "between_forms": ["E", "E"], "atoms_that_move_A": [["B", 0.99], ["Si", 0.93]], "B_at_the_top": {"height_A": -0.66, "neighbours_A": {"Si": [2.06, 2.49, 2.5, 2.65], "Ni": [2.25, 2.35, 2.37], "Ti": [2.4, 2.43, 2.47]}, "next_atom_beyond_those_A": 3.35, "Voronoi_volume_A3": 10.5, "Bader_charge_e": -1.03}, "top_over_its_two_ends_eV": {"r²SCAN": [0.45, 0.45]}, "top_over_the_lowest_form_eV": {"r²SCAN": 0.79}}, {"hop": 3, "between_forms": ["C", "E"], "atoms_that_move_A": [["B", 2.15], ["Si", 1.6]], "B_at_the_top": {"height_A": -0.44, "neighbours_A": {"Ni": [1.92], "Ti": [2.06, 2.31], "Si": [2.12, 2.21]}, "next_atom_beyond_those_A": 2.73, "Voronoi_volume_A3": 11.1, "Bader_charge_e": -1.29}, "top_over_its_two_ends_eV": {"r²SCAN": [0.71, 0.48]}, "top_over_the_lowest_form_eV": {"r²SCAN": 0.82}}, {"hop": 4, "between_forms": ["D", "F"], "atoms_that_move_A": [["B", 2.36], ["Ni", 0.9]], "B_at_the_top": {"height_A": -0.44, "neighbours_A": {"Ni": [1.95], "Si": [2.03, 2.14], "Ti": [2.05, 2.32]}, "next_atom_beyond_those_A": 2.53, "Voronoi_volume_A3": 10.4, "Bader_charge_e": -1.51}, "top_over_its_two_ends_eV": {"r²SCAN": [0.72, 0.5]}, "top_over_the_lowest_form_eV": {"r²SCAN": 0.96}}], "lowest_route_along_[-101]": {"hops_in_a_repeat": 7, "repeat_A": {"[-101]": 9.52, "[1-21]": 3.3}, "highest_hop": 4, "migration_barrier_eV": {"r²SCAN": 0.96, "PBEsol": 1.0, "RPBE": 0.86}}, "lowest_route_along_[1-21]": {"hops_in_a_repeat": 7, "repeat_A": {"[-101]": 9.52, "[1-21]": 3.3}, "highest_hop": 4, "migration_barrier_eV": {"r²SCAN": 0.96, "PBEsol": 1.0, "RPBE": 0.86}}}], "result": {"in the perfect crystal": {"migration_barrier_eV": {"r²SCAN": 0.15, "PBEsol": 0.15, "RPBE": 0.18}}, "along [-101]": {"migration_barrier_eV": {"r²SCAN": 0.96, "PBEsol": 1.0, "RPBE": 0.86}}, "along [1-21]": {"migration_barrier_eV": {"r²SCAN": 0.96, "PBEsol": 1.0, "RPBE": 0.86}}, "segregation_energy_eV_negative_if_bound": {"r²SCAN": -3.2, "PBEsol": -3.09, "RPBE": -2.75}, "easiest_top_over_the_lowest_state_in_the_perfect_crystal_eV": {"r²SCAN": -2.23, "PBEsol": -2.09, "RPBE": -1.89}, "easiest_direction_less_the_perfect_crystal_eV": {"r²SCAN": 0.81, "PBEsol": 0.84, "RPBE": 0.68}, "agreement": "The methods agree on the sign. In r²SCAN, PBEsol and RPBE the migration barrier is higher along the interface. They span 0.16 eV, or 19% of the largest.", "with_the_segregation_energy_counted": {"about": "That difference plus the segregation energy is the change in the activation energy of the flux that this defect carries, while it's dilute and in equilibrium with the perfect crystal. A strongly bound one soon fills its sites, and then gains less. Another defect may carry more.", "easiest_direction_less_the_perfect_crystal_eV": {"r²SCAN": -2.39, "PBEsol": -2.25, "RPBE": -2.07}, "agreement": "The methods agree on the sign. In r²SCAN, PBEsol and RPBE that flux has a lower activation energy along the interface. They span 0.32 eV, or 13% of the largest."}, "log10_rates": {"about": "The common logarithm of (kT/h) exp(−E/kT), per second, with that migration barrier as E. The prefactor is assumed, and entropies and correlation are left out, so it may be off by a few powers of ten. It's for a defect that is already there.", "at_100_C": {"easiest direction": {"r²SCAN": -0.1, "PBEsol": -0.6, "RPBE": 1.3, "spread": 1.9}, "perfect crystal": {"r²SCAN": 10.9, "PBEsol": 10.9, "RPBE": 10.5, "spread": 0.4}}, "at_400_C": {"easiest direction": {"r²SCAN": 6.0, "PBEsol": 5.7, "RPBE": 6.7, "spread": 1.0}, "perfect crystal": {"r²SCAN": 12.0, "PBEsol": 12.0, "RPBE": 11.8, "spread": 0.2}}}}, "structures": {"of": "B as an interstitial, at the interface, relaxed in r²SCAN", "cell_A": [[9.52, 3.2978, 0.0], [-7.616, 6.5957, 0.0], [0.0, 0.0, 25.4852]], "interface_at_z_A": 12.74, "symbols": "Si Si Si Si Si Si Si Ni Ni Ni Ni Ni Ni Ni Si Si Si Si Si Si Si N N N N N N N N N N N N Ti Ti Ti Ti Ti Ti Ti Ti Ti Ti Ti Ti Si Si Si Si Si Si Si Ni Ni Ni Ni Ni Ni Ni Si Si Si Si Si Si Si Si Si Si Si Si Si Si Ni Ni Ni Ni Ni Ni Ni Si Si Si Si Si Si Si Si Si Si Si Si Si Si Ni Ni Ni Ni Ni Ni Ni Si Si Si Si Si Si Si Si Si Si Si Si Si Si Ni Ni Ni Ni Ni Ni Ni Si Si Si Si Si Si Si Ti Ti Ti Ti Ti Ti Ti Ti Ti Ti Ti Ti N N N N N N N N N N N N Ti Ti Ti Ti Ti Ti Ti Ti Ti Ti Ti Ti N N N N N N N N N N N N Ti Ti Ti Ti Ti Ti Ti Ti Ti Ti Ti Ti B", "lowest_form_A": [[1.29, 8.69, 23.22], [-2.55, 2.26, 23.27], [-4.46, 5.4, 23.24], [1.12, 2.34, 23.24], [-0.52, 5.67, 23.22], [5.2, 2.33, 23.24], [3.0, 5.61, 23.22], [-0.62, 7.78, 24.16], [5.04, 4.51, 23.9], [3.16, 7.72, 24.16], [-0.69, 1.12, 23.9], [-2.49, 4.45, 23.9], [3.16, 1.16, 23.7], [1.22, 4.47, 24.16], [6.96, 3.38, 24.75], [5.09, 6.66, 24.75], [-6.36, 6.67, 24.65], [-0.66, 3.34, 24.75], [-2.57, 6.65, 24.65], [3.17, 3.35, 24.65], [1.26, 6.66, 24.87], [-0.64, 4.45, 20.0], [3.16, 1.16, 19.83], [2.24, 3.92, 19.96], [1.26, 6.66, 20.04], [-1.6, 7.17, 19.96], [5.09, 3.35, 19.92], [4.12, 6.12, 20.0], [7.91, 2.81, 20.0], [-2.55, 2.26, 19.97], [-3.52, 4.99, 19.92], [-6.39, 5.58, 19.96], [0.3, 1.74, 19.92], [-0.97, 2.77, 21.22], [-4.78, 6.15, 20.97], [1.93, 2.24, 20.97], [0.98, 4.98, 21.21], [-1.94, 5.49, 21.11], [4.71, 1.68, 20.97], [3.86, 4.47, 21.11], [-0.06, 7.73, 21.21], [6.62, 3.93, 21.22], [-3.79, 3.37, 21.22], [2.85, 7.26, 21.21], [-0.06, 0.11, 21.11], [3.11, 7.79, 0.9], [-0.69, 1.19, 0.75], [-2.58, 4.5, 0.75], [3.12, 1.19, 0.65], [1.21, 4.5, 0.9], [-0.68, 7.79, 0.9], [5.02, 4.5, 0.75], [1.2, 6.7, 1.7], [6.91, 3.44, 1.59], [5.05, 6.7, 1.59], [-6.4, 6.74, 1.56], [-0.72, 3.37, 1.6], [-2.63, 6.69, 1.55], [3.15, 3.37, 1.54], [1.2, 8.93, 2.36], [-2.61, 2.31, 2.4], [-4.52, 5.61, 2.34], [1.22, 2.32, 2.34], [-0.72, 5.59, 2.37], [5.02, 2.3, 2.35], [3.13, 5.58, 2.34], [4.98, 6.74, 3.91], [-6.44, 6.76, 3.9], [-0.75, 3.42, 3.93], [-2.65, 6.73, 3.9], [3.1, 3.42, 3.88], [1.16, 6.73, 3.97], [6.88, 3.46, 3.92], [3.08, 5.62, 4.65], [1.16, 8.95, 4.68], [-2.67, 2.36, 4.75], [-4.57, 5.65, 4.67], [1.19, 2.38, 4.67], [-0.76, 5.63, 4.69], [5.0, 2.34, 4.68], [3.06, 7.83, 5.42], [-0.73, 1.27, 5.41], [-2.67, 4.58, 5.5], [3.08, 1.26, 5.47], [1.16, 4.56, 5.48], [-0.74, 7.83, 5.49], [4.94, 4.53, 5.49], [-2.72, 2.41, 7.06], [-4.58, 5.71, 7.03], [1.16, 2.39, 7.02], [-0.79, 5.68, 7.04], [4.93, 2.38, 7.04], [3.02, 5.64, 6.99], [1.13, 8.98, 7.01], [4.86, 4.59, 7.81], [3.01, 7.84, 7.71], [-0.77, 1.29, 7.67], [-2.69, 4.64, 7.82], [3.04, 1.3, 7.75], [1.13, 4.59, 7.81], [-0.78, 7.86, 7.82], [4.94, 6.82, 8.56], [-6.47, 6.81, 8.54], [-0.78, 3.47, 8.49], [-2.77, 6.85, 8.79], [2.99, 3.4, 8.78], [1.09, 6.76, 8.6], [6.82, 3.5, 8.44], [-0.87, 1.31, 9.98], [-2.68, 4.71, 10.19], [2.91, 1.04, 11.73], [1.11, 4.58, 10.17], [-0.84, 7.9, 10.18], [4.79, 4.65, 10.15], [2.93, 7.87, 9.94], [6.74, 3.59, 10.66], [4.99, 6.86, 10.83], [-6.73, 6.74, 10.78], [-0.83, 3.49, 10.73], [-2.6, 6.82, 11.24], [2.89, 3.56, 11.2], [1.11, 6.81, 10.95], [-2.65, 2.38, 11.64], [-5.69, 5.17, 11.99], [0.8, 2.29, 11.68], [-0.69, 5.61, 11.65], [4.99, 2.68, 11.68], [3.09, 5.84, 11.75], [0.86, 9.1, 11.64], [-4.71, 6.11, 13.94], [-0.94, 2.82, 13.72], [-1.95, 5.55, 13.83], [4.74, 1.64, 13.87], [1.94, 2.27, 13.88], [0.98, 5.01, 13.7], [0.01, 7.68, 13.74], [3.8, 4.42, 13.81], [2.82, 7.18, 13.91], [0.08, 0.05, 13.75], [6.68, 3.86, 13.65], [-3.87, 3.38, 13.73], [-3.15, 6.63, 15.06], [0.62, 3.37, 14.95], [-0.3, 6.08, 14.97], [6.37, 2.23, 14.92], [3.52, 2.8, 15.01], [2.54, 5.51, 15.0], [1.56, 8.31, 14.96], [5.41, 4.98, 14.9], [-5.1, 4.43, 15.03], [1.59, 0.62, 15.01], [-1.26, 1.15, 14.87], [-2.24, 3.88, 14.92], [-3.49, 4.97, 16.22], [0.29, 1.71, 16.17], [-0.63, 4.44, 16.17], [-1.56, 7.19, 16.2], [3.18, 1.16, 16.23], [2.22, 3.9, 16.2], [1.26, 6.64, 16.21], [5.1, 3.36, 16.17], [4.14, 6.08, 16.2], [-6.37, 5.55, 16.22], [7.93, 2.81, 16.14], [-2.54, 2.24, 16.13], [-1.88, 5.53, 17.46], [1.88, 2.26, 17.45], [0.95, 5.01, 17.47], [0.0, 7.75, 17.46], [4.78, 1.71, 17.45], [3.81, 4.46, 17.46], [2.84, 7.2, 17.48], [6.66, 3.91, 17.45], [-3.8, 3.33, 17.47], [-4.77, 6.08, 17.46], [-0.04, 0.06, 17.45], [-0.97, 2.8, 17.45], [-2.23, 3.9, 18.74], [1.56, 0.6, 18.68], [0.61, 3.38, 18.73], [-0.32, 6.1, 18.77], [-3.17, 6.64, 18.69], [3.49, 2.82, 18.69], [2.52, 5.56, 18.77], [6.37, 2.26, 18.73], [5.38, 5.01, 18.74], [-5.1, 4.43, 18.74], [1.57, 8.3, 18.77], [-1.28, 1.15, 18.73], [-3.64, 5.15, 12.11]], "top_of_the_easiest_route_A": [[1.29, 8.69, 23.22], [-2.55, 2.26, 23.27], [-4.46, 5.4, 23.24], [1.12, 2.34, 23.24], [-0.52, 5.67, 23.22], [5.2, 2.33, 23.24], [3.0, 5.61, 23.22], [-0.62, 7.78, 24.16], [5.04, 4.51, 23.9], [3.16, 7.72, 24.16], [-0.69, 1.12, 23.9], [-2.49, 4.45, 23.9], [3.16, 1.16, 23.7], [1.22, 4.47, 24.16], [6.96, 3.38, 24.75], [5.09, 6.66, 24.75], [-6.36, 6.67, 24.65], [-0.66, 3.34, 24.75], [-2.57, 6.65, 24.65], [3.17, 3.35, 24.65], [1.26, 6.66, 24.87], [-0.64, 4.45, 20.0], [3.16, 1.16, 19.83], [2.24, 3.92, 19.96], [1.26, 6.66, 20.04], [-1.6, 7.17, 19.96], [5.09, 3.35, 19.92], [4.12, 6.12, 20.0], [7.91, 2.81, 20.0], [-2.55, 2.26, 19.97], [-3.52, 4.99, 19.92], [-6.39, 5.58, 19.96], [0.3, 1.74, 19.92], [-0.97, 2.77, 21.22], [-4.78, 6.15, 20.97], [1.93, 2.24, 20.97], [0.98, 4.98, 21.21], [-1.94, 5.49, 21.11], [4.71, 1.68, 20.97], [3.86, 4.47, 21.11], [-0.06, 7.73, 21.21], [6.62, 3.93, 21.22], [-3.79, 3.37, 21.22], [2.85, 7.26, 21.21], [-0.06, 0.11, 21.11], [3.2, 7.77, 0.9], [-0.62, 1.17, 0.75], [-2.51, 4.48, 0.75], [3.19, 1.18, 0.64], [1.3, 4.49, 0.9], [-0.6, 7.78, 0.9], [5.09, 4.48, 0.75], [1.3, 6.68, 1.69], [7.0, 3.42, 1.59], [5.14, 6.67, 1.59], [-6.32, 6.72, 1.53], [-0.63, 3.36, 1.59], [-2.54, 6.66, 1.53], [3.24, 3.35, 1.54], [1.31, 8.91, 2.34], [-2.5, 2.29, 2.4], [-4.42, 5.59, 2.32], [1.32, 2.3, 2.34], [-0.62, 5.57, 2.34], [5.12, 2.27, 2.33], [3.23, 5.56, 2.35], [5.17, 6.7, 3.91], [-6.28, 6.72, 3.87], [-0.57, 3.39, 3.91], [-2.49, 6.69, 3.86], [3.26, 3.38, 3.87], [1.35, 6.7, 3.96], [7.04, 3.42, 3.91], [3.27, 5.59, 4.66], [1.34, 8.92, 4.65], [-2.45, 2.31, 4.74], [-4.39, 5.61, 4.62], [1.36, 2.32, 4.66], [-0.57, 5.6, 4.65], [5.17, 2.28, 4.65], [3.25, 7.81, 5.42], [-0.52, 1.21, 5.45], [-2.48, 4.54, 5.43], [3.26, 1.2, 5.45], [1.35, 4.51, 5.44], [-0.55, 7.8, 5.45], [5.16, 4.47, 5.42], [-2.41, 2.33, 7.04], [-4.33, 5.66, 6.97], [1.42, 2.32, 7.02], [-0.52, 5.64, 6.99], [5.18, 2.3, 6.99], [3.28, 5.6, 6.99], [1.4, 8.92, 6.99], [5.17, 4.49, 7.71], [3.29, 7.84, 7.7], [-0.47, 1.2, 7.75], [-2.41, 4.6, 7.72], [3.31, 1.22, 7.75], [1.39, 4.53, 7.74], [-0.5, 7.82, 7.76], [5.22, 6.74, 8.39], [-6.13, 6.75, 8.7], [-0.52, 3.42, 8.44], [-2.45, 6.8, 8.74], [3.28, 3.36, 8.66], [1.42, 6.74, 8.51], [7.1, 3.43, 8.47], [-0.45, 1.2, 10.08], [-2.35, 4.64, 10.04], [3.29, 1.26, 11.76], [1.39, 4.53, 10.08], [-0.49, 7.87, 10.11], [5.2, 4.53, 10.01], [3.37, 7.89, 10.05], [7.13, 3.5, 10.7], [5.32, 6.75, 10.6], [-6.2, 6.66, 11.09], [-0.57, 3.43, 10.67], [-2.2, 6.77, 11.18], [3.27, 3.54, 10.99], [1.46, 6.82, 10.75], [-2.43, 2.33, 11.61], [-4.04, 5.37, 11.69], [1.1, 2.39, 11.64], [-0.3, 5.43, 11.78], [5.33, 2.62, 11.68], [3.69, 5.78, 11.68], [1.32, 8.95, 11.62], [-4.82, 6.13, 13.87], [-0.95, 2.85, 13.72], [-1.95, 5.57, 13.8], [4.74, 1.68, 13.89], [1.92, 2.24, 13.92], [0.88, 4.99, 14.01], [-0.01, 7.69, 13.7], [3.71, 4.45, 13.8], [2.76, 7.17, 13.78], [0.0, 0.05, 13.84], [6.64, 3.88, 13.7], [-3.91, 3.36, 13.64], [-3.21, 6.62, 15.0], [0.6, 3.32, 15.04], [-0.37, 6.12, 15.03], [6.36, 2.25, 14.94], [3.5, 2.8, 15.02], [2.52, 5.57, 15.06], [1.53, 8.3, 14.98], [5.36, 5.0, 14.89], [-5.13, 4.43, 14.94], [1.54, 0.62, 15.03], [-1.3, 1.17, 14.89], [-2.27, 3.89, 14.9], [-3.52, 4.97, 16.17], [0.26, 1.7, 16.2], [-0.68, 4.43, 16.23], [-1.61, 7.2, 16.21], [3.15, 1.15, 16.22], [2.21, 3.89, 16.25], [1.24, 6.67, 16.25], [5.07, 3.37, 16.17], [4.12, 6.11, 16.18], [-6.38, 5.54, 16.2], [7.89, 2.81, 16.16], [-2.57, 2.25, 16.12], [-1.92, 5.54, 17.46], [1.87, 2.26, 17.47], [0.93, 5.01, 17.49], [-0.02, 7.76, 17.48], [4.76, 1.72, 17.45], [3.8, 4.48, 17.46], [2.83, 7.2, 17.48], [6.65, 3.92, 17.45], [-3.82, 3.35, 17.46], [-4.78, 6.08, 17.45], [-0.05, 0.04, 17.46], [-0.99, 2.8, 17.47], [-2.24, 3.9, 18.74], [1.55, 0.6, 18.69], [0.6, 3.38, 18.75], [-0.33, 6.11, 18.78], [-3.18, 6.64, 18.69], [3.48, 2.82, 18.69], [2.52, 5.56, 18.78], [6.36, 2.26, 18.74], [5.38, 5.01, 18.74], [-5.11, 4.43, 18.74], [1.56, 8.3, 18.77], [-1.29, 1.16, 18.74], [1.77, 5.68, 12.3]]}, "notes_on_the_results": {"doubts": ["For B as an interstitial, at the interface: its route along [-101] passes a form with an atom on another element's site, and such routes weren't sought systematically.", "For B as an interstitial, at the interface: its route along [1-21] passes a form with an atom on another element's site, and such routes weren't sought systematically.", "For B as an interstitial, at the interface: its lowest form also has Si of the clean cell over 0.7 Å from any site, as when the guest pushes an atom aside or takes its place, or the other material flexes. Its routes don't pass that form, so its barriers assume equilibrium between the forms, and leaving it may take more.", "For B as an interstitial, in the perfect crystal: its lowest form also has Ni of the clean cell over 0.7 Å from any site, as when the guest pushes an atom aside or takes its place. Its routes don't pass that form, so its barriers assume equilibrium between the forms, and leaving it may take more."]}, "run_times": ["search for forms and paths on the learned potential PET-MAD (190 atoms): 2,131 s on 16 vCPUs (Intel Xeon).", "r²SCAN relaxations of forms, paths and saddles in the DFT code, 7 runs (190 atoms): 12 to 87 s each on one H100.", "force constants on the learned potential PET-MAD, from which DFT's optimiser starts, 4 runs (190 atoms): 65 to 199 s each on 8 vCPUs (Intel Xeon).", "search for forms and paths on the learned potential PET-MAD, 18 runs (97 to 190 atoms): 3 to 1,284 s each on 8 vCPUs (AMD EPYC, Intel Xeon).", "r²SCAN single point, with a search for lower electronic states, in the DFT code, 10 runs (190 atoms): 63 to 93 s each on one H100.", "PBEsol stresses of the perfect crystal, for its lattice, in the DFT code (3 atoms): 6 s on 16 vCPUs (AMD EPYC).", "PBEsol single point, with a search for lower electronic states, in the DFT code, 3 runs (190 atoms): 28 to 31 s each on one H100.", "RPBE stresses of the perfect crystal, for its lattice, in the DFT code (3 atoms): 6 s on 16 vCPUs (AMD EPYC).", "RPBE single point, with a search for lower electronic states, in the DFT code, 3 runs (190 atoms): 31 to 37 s each on one H100.", "r²SCAN single point, with a search for lower electronic states, in the DFT code (189 atoms): 58 s on one H200.", "PBEsol single point, with a search for lower electronic states, in the DFT code (189 atoms): 30 s on one H200.", "RPBE single point, with a search for lower electronic states, in the DFT code (189 atoms): 34 s on one H200.", "r²SCAN relaxations of forms, paths and saddles in the DFT code, 17 runs (97 atoms): 90 to 4,245 s each on 8 vCPUs (AMD EPYC, AMD EPYC 9755).", "r²SCAN single point, with a search for lower electronic states, in the DFT code, 8 runs (96 to 97 atoms): 501 to 920 s each on 8 vCPUs (AMD EPYC, AMD EPYC 9755).", "PBEsol single point, with a search for lower electronic states, in the DFT code, 8 runs (96 to 97 atoms): 253 to 450 s each on 8 vCPUs (AMD EPYC, AMD EPYC 9755).", "RPBE single point, with a search for lower electronic states, in the DFT code, 8 runs (96 to 97 atoms): 290 to 428 s each on 8 vCPUs (AMD EPYC, AMD EPYC 9755)."]}